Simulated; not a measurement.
{"formula": "CsTl2LaCl6", "space_group": "R3", "property": "relaxed structure and formation energy", "method": {"name": "r²SCAN+rVV10", "program": "our DFT code"}, "notes": ["A learned potential took the relaxation's first steps, and DFT finished it. No distortion of lower symmetry was looked for, except any that an order of spins or orbitals brings, so the crystal may be unstable against one.", "The values with spin–orbit coupling rest on a further run, with no atom moved. All the others leave it out. In our tests on six compounds, our DFT code and VASP differed by 0.01 eV per atom on average in the coupling's effect on the formation energy.", "The hull is built from a list of measured and predicted phases of these elements, in the same method. Most of those were relaxed by a learned potential and then loosely by DFT, which in a few left the potential's cell as it was.", "Without spin–orbit coupling, which lowers free atoms of Tl, Pb, Bi and Po, the cohesive energy is too high.", "A label such as Tl1 counts that element's sites, in the structure's order.", "Our list of phases has no other structure of this formula, so none was compared.", "Without spin–orbit coupling, the gap in r²SCAN+rVV10 of a halide of Tl or Pb is typically about 10% too narrow.", "With spin–orbit coupling a gap in r²SCAN+rVV10 is usually too narrow, so it needn't be nearer the real one than the gap without."], "caution": "Some of these results are doubtful; see the notes after them.", "values": {"formation_energy_eV_per_atom": -2.041, "energy_above_hull_meV_per_atom": 85, "cohesive_energy_eV_per_atom": 3.8, "band_gap_eV": 4.35, "gap_is_direct": false, "least_direct_gap_eV": 4.42, "density_g_per_cm3": 4.15, "volume_Å3_per_atom": 35.72, "magnetic_order": "none", "formation_energy_with_spin_orbit_eV_per_atom": -2.005, "band_gap_with_spin_orbit_eV": 4.11, "least_direct_gap_with_spin_orbit_eV": 4.26, "dimensions_of_bonding": 3, "is_polar": true, "nearest_neighbours_Å": {"La–Cl": 2.78, "Tl–Cl": 3.12, "Cs–Cl": 3.34}, "neighbours": {"Cs": "6 Cl (3 at 3.34 and 3 at 3.49 Å)", "Tl1": "6 Cl (3 at 3.12 and 3 at 3.26 Å)", "Tl2": "6 Cl (3 at 3.13 and 3 at 3.22 Å)", "La": "6 Cl (3 at 2.78 and 3 at 2.81 Å) [LaCl₆ octahedron, angles 81 to 99°]", "Cl1": "1 La at 2.78 Å, 2 Tl at 3.22 and 3.26 Å and 1 Cs at 3.49 Å", "Cl2": "1 La at 2.81 Å, 2 Tl at 3.12 and 3.13 Å and 1 Cs at 3.34 Å"}, "lowest_mixture_of_other_formulas": [{"formula": "Cs2LaCl5", "space_group": "Pnma", "share_of_atoms": 0.4, "formation_energy_eV_per_atom": -2.646, "structure_is_from": "the Materials Project"}, {"formula": "Tl2LaCl5", "space_group": "Pnma", "share_of_atoms": 0.4, "formation_energy_eV_per_atom": -2.063, "structure_is_from": "Alexandria"}, {"formula": "TlCl", "space_group": "Pm-3m", "share_of_atoms": 0.2, "formation_energy_eV_per_atom": -1.214, "structure_is_from": "the Materials Project"}], "energy_above_that_mixture_meV_per_atom": 85}, "structure": {"cell": {"a": 8.113, "c": 18.8}, "sites": [["Cs", "3a", 0, 0, 0], ["Tl", "3a", 0, 0, 0.2286], ["Tl", "3a", 0, 0, 0.75], ["La", "3a", 0, 0, 0.5279], ["Cl", "9b", 0.0577, 0.713, 0.124], ["Cl", "9b", 0.0933, 0.3913, 0.2937]], "relaxed_in": "r²SCAN+rVV10", "before_relaxation": {"source": "a calculated one from the Alexandria database", "space_group": "R3", "cell": {"a": 8.084, "c": 21.027}, "sites": [["Cs", "3a", 0, 0, 0], ["Tl", "3a", 0, 0, 0.2069], ["Tl", "3a", 0, 0, 0.7177], ["La", "3a", 0, 0, 0.5141], ["Cl", "9b", 0.0497, 0.6946, 0.1135], ["Cl", "9b", 0.0798, 0.3911, 0.2682]]}}, "notes_on_the_results": {"notes": ["The crystal's relaxation moved far from the starting structure.", "Through its 6 Cl, Tl1 shares edges with 3 La, and corners with 6 Tl (Tl–Cl–Tl 114 to 140°). Through its 6 Cl, Tl2 shares a face with 1 La, and corners with 6 Tl (Tl–Cl–Tl 114 to 140°) and 3 La. Through its 6 Cl, La shares a face with 1 Tl, edges with 3 Tl, and corners with 3 Tl. That count leaves out Cs.", "The formation energy is relative to bcc Cs, hcp Tl, double hcp La and Cl₂ molecules.", "No moments survive from a start with parallel spins.", "The band gap is indirect, from Γ to the zone-boundary point k = (0, 0.5, 1). The least direct gap lies at Γ. Here k is in the reciprocal axes of the conventional cell."], "on_the_method": {"known_error": "On compounds with a large volume per atom in our tests, it missed measured formation enthalpies by 0.06 eV per atom and volumes by 1.7% on average. Its competing phases and elements may have used any of our builds. Put on one zero, their energies agreed within 0.13 meV per atom in nine of ten, but about one magnetic run in fifty ended in another state."}}, "run_times": {"relaxation_and_ground_state": ["The learned potential PET-MAD, first guess at the structure, which DFT may not use (10 atoms): 15 s on 4 vCPUs (Intel Xeon).", "Our DFT code, r²SCAN+rVV10 single point, 2 runs (10 atoms, 3×3×3 k-mesh): 12 s (spin-polarised) and 16 s on 4 vCPUs (Intel Xeon).", "Our DFT code, r²SCAN+rVV10 relaxation, 2 runs (10 atoms, 3×3×3 k-mesh): 10 s (2 steps) and 41 s (8 steps) on 4 vCPUs (Intel Xeon).", "Our DFT code, r²SCAN+rVV10 relaxation (10 atoms, 5×5×5 k-mesh, 2 steps): 31 s on 16 vCPUs (Intel Xeon).", "Our DFT code, r²SCAN+rVV10 single point with band energies (10 atoms, 3×3×3 k-mesh, bands at 47 k-points): 11 s on 16 vCPUs (Intel Xeon).", "Our DFT code, r²SCAN+rVV10 single point with band energies (10 atoms, 3×3×3 k-mesh, bands at 25 k-points): 28 s on 4 vCPUs (Intel Xeon).", "Our DFT code, r²SCAN+rVV10+SOC single point with band energies, 2 runs (10 atoms, 3×3×3 k-mesh): 8 s (with a search for the band edges over many further k-points) and 14 s (bands at 11 k-points) on 16 vCPUs.", "Together these used 25 vCPU-minutes."]}}